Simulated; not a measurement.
{"formula": "CsK3Sb2O5", "space_group": "Cm", "property": "relaxed structure and formation energy", "method": {"name": "r²SCAN", "program": "dft", "known_error": "On oxides and halides in our tests, it missed measured formation enthalpies by 0.07 eV per atom and volumes by 1% on average. Its competing phases and elements may have used any of our builds. Put on one zero, their energies agreed within 0.13 meV per atom in nine of ten, but about one magnetic run in fifty ended in another state."}, "notes": ["A learned potential took the relaxation's first steps, and DFT finished it. No distortion of lower symmetry was looked for, except any that an order of spins or orbitals brings, so the crystal may be unstable against one.", "The values with spin–orbit coupling rest on a further run, with no atom moved. All the others leave it out.", "The hull is built from a list of measured and predicted phases of these elements, in the same method. Most of those were relaxed by a learned potential and then loosely by DFT, which in a few left the potential's cell as it was.", "A label such as K1 counts that element's sites, in the structure's order.", "The formation energy is relative to bcc Cs, bcc K, rhombohedral Sb and O₂ molecules.", "Our list of phases has no other structure of this formula, so none was compared.", "The gap in r²SCAN is typically 20 to 30% too narrow, by our tests."], "structure": {"cell": {"a": 9.821, "b": 6.639, "c": 7.769, "beta": 98.98}, "sites": [["Cs", "2a", 0, 0, 0], ["K", "2a", 0.0004, 0, 0.5076], ["K", "2a", 0.334, 0, 0.3719], ["K", "2a", 0.6615, 0, 0.6469], ["Sb", "2a", 0.3601, 0, 0.835], ["Sb", "2a", 0.6609, 0, 0.2029], ["O", "2a", 0.5579, 0, 0.9568], ["O", "4b", 0.077, 0.2806, 0.3062], ["O", "4b", 0.3776, 0.2202, 0.6812]], "relaxed_in": "r²SCAN", "before_relaxation": {"source": "a calculated one from the Open Quantum Materials Database", "space_group": "Cm", "cell": {"a": 9.798, "b": 6.627, "c": 7.742, "beta": 97.63}, "sites": [["Cs", "2a", 0, 0, 0], ["K", "2a", 0.0004, 0, 0.5098], ["K", "2a", 0.3339, 0, 0.3707], ["K", "2a", 0.6592, 0, 0.6446], ["Sb", "2a", 0.3528, 0, 0.8375], ["Sb", "2a", 0.6639, 0, 0.1956], ["O", "2a", 0.5522, 0, 0.9543], ["O", "4b", 0.0842, 0.2766, 0.3085], ["O", "4b", 0.3705, 0.2236, 0.6812]]}}, "values": {"formation_energy_eV_per_atom": -1.65, "energy_above_hull_meV_per_atom": 22, "cohesive_energy_eV_per_atom": 3.7, "band_gap_eV": 3.35, "gap_is_direct": false, "least_direct_gap_eV": 3.38, "density_g_per_cm3": 3.81, "volume_Å3_per_atom": 22.74, "magnetic_order": "none", "formation_energy_with_spin_orbit_eV_per_atom": -1.646, "band_gap_with_spin_orbit_eV": 3.33, "least_direct_gap_with_spin_orbit_eV": 3.36, "dimensions_of_bonding": 3, "is_polar": true, "nearest_neighbours_Å": {"Sb–O": 1.91, "K–O": 2.62, "Cs–O": 3.02}, "neighbours": {"Cs": "6 O (2 at 3.02, 2 at 3.18 and 2 at 3.39 Å)", "K1": "4 O (2 at 2.62 and 2 at 2.69 Å) [KO₄ square]", "K2": "6 O (2 at 2.79, 2 at 2.91 and 2 at 3.11 Å)", "K3": "7 O at 2.76 to 3.20 Å", "Sb1 and Sb2": "3 O at 1.91 to 2.02 Å [SbO₃ trigonal pyramid]", "O1": "2 Sb at 2.02 Å (138° apart), 1 K at 2.76 Å and 2 Cs at 3.39 Å", "O2": "1 Sb at 1.91 Å, 4 K at 2.62 to 3.11 Å and 1 Cs at 3.02 Å", "O3": "1 Sb at 1.91 Å, 4 K (3 at 2.69 to 2.80 and 1 at 3.20 Å) and 1 Cs at 3.18 Å"}, "shortest_distances_of_other_pairs_Å": {"K–Sb": 3.45, "K–K": 3.57, "Cs–Sb": 3.74, "Sb–Sb": 3.78, "Cs–K": 3.83}, "lowest_mixture_of_other_formulas": [{"formula": "K4Sb2O5", "space_group": "Pnma", "share_of_atoms": 0.75, "formation_energy_eV_per_atom": -1.679, "structure_is_from": "the Materials Project"}, {"formula": "Cs4Sb2O5", "space_group": "Pnma", "share_of_atoms": 0.25, "formation_energy_eV_per_atom": -1.652, "structure_is_by_analogy": true}], "energy_above_that_mixture_meV_per_atom": 22}, "notes_on_the_results": {"notes": ["Through its 3 O, each Sb shares a corner with 1 Sb (Sb–O–Sb 138°). That count leaves out Cs and K.", "No moments survive from a start with parallel spins.", "The band gap is indirect, from the zone-boundary point k = (1, 0, 0) to Γ. The least direct gap lies at Γ. Here k is in the reciprocal axes of the conventional cell."]}, "run_times": {"relaxation_and_ground_state": ["The learned potential PET-MAD, first guess at the structure, which DFT may not use (11 atoms): 11 s on 4 vCPUs (Intel Xeon).", "r²SCAN single point, 3 runs (11 atoms): from 9 s (30 k-points) to 27 s (36 k-points, spin-polarised) on 4 vCPUs (Intel Xeon), summing to 60 s.", "r²SCAN relaxation (11 atoms, 36 k-points, 5 steps): 19 s on 4 vCPUs (Intel Xeon).", "r²SCAN single point with band energies (11 atoms, 36 k-points, bands at 106 k-points): 6 s on 16 vCPUs (AMD EPYC).", "r²SCAN single point with band energies (11 atoms, 36 k-points, bands at 33 k-points): 15 s on 4 vCPUs (Intel Xeon).", "r²SCAN+SOC single point with band energies (11 atoms, 30 k-points, bands at 11 k-points): 15 s on 16 vCPUs (Intel Xeon).", "Together these used 13 vCPU-minutes."]}}